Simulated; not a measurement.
{"formula": "V3Fe2Ru2", "space_group": "R-3m", "property": "magnetic moments under pressure", "method": {"name": "r²SCAN, from cells of slightly less and more volume with the shape and atoms relaxed, at 0 K", "program": "dft", "known_error": "In our tests of r²SCAN on three strongly magnetic metals, the net moment's fall with pressure was within 12% of the measured one in two of them, but three times too small in YFe₂, and in 29 crystals whose d ln m/d ln V was 1 or more, another meta-GGA found no magnetic order in half, and typically differed by a factor of two in the rest."}, "notes": ["The remaining notes are on the crystal's structure and ground state.", "r²SCAN puts the magnetic metals Cr, Fe and Co too low in energy beside many of their compounds, so one that has been made can seem unstable, most of all where that element is among its competing phases.", "r²SCAN can give a metal moments that are too large, or that the real one lacks, and can choose the wrong order."], "caution": "Some of these results are doubtful; see the notes after them.", "values": {"log_moment_slope_with_log_volume": 6.34, "hydrostatic_bulk_modulus_GPa": 163}, "structure": {"cell": {"a": 4.161, "c": 18.137}, "sites": [["V", "3a", 0, 0, 0], ["V", "6c", 0, 0, 0.4306], ["Fe", "6c", 0, 0, 0.1421], ["Ru", "6c", 0, 0, 0.2867]], "relaxed_in": "r²SCAN", "starting_structure": "a calculated one from the Alexandria database"}, "ground_state": {"method": "r²SCAN", "program": "dft", "energy_above_hull_meV_per_atom": 87, "magnetic_order": "ferrimagnetic"}, "notes_on_the_results": {"notes": ["With 0.5% less and more volume (steps of 0.005 in ln V), and the shape and atoms relaxed, in the same magnetic order, the pressure changes by +0.756 and −0.875 GPa, which is a bulk modulus of 163 GPa. Each 1% of volume changes a by 0.22% and c by 0.56%.", "The integral of the spin density's size, which is 1.34 μB per atom, changes by −3.90% when squeezed and by +2.45% when stretched, so d ln m/d ln V is 6.34. The net moment changes by +0.2625 and −0.1285 μB per formula unit.", "The usual steps of 2%, with a looser tolerance on the forces, were set aside, since their modulus differed from the one that their energies imply. The cause may be numerical, but these results may also hold only for small changes of volume. Even at the small step the two sides' moduli differ by about a tenth or more, so their mean is rough.", "Its elastic constants didn't settle whether the structure is mechanically stable, and these results are for it with its symmetry kept.", "The three cells that give the values were all relaxed in the DFT code. The run times, inputs and messages also cover those of the larger steps."]}, "run_times": {"this_property": ["r²SCAN relaxation in a fixed cell, 5 runs (7 atoms, 1,323 k-points, spin-polarised): from 15 s (2 steps) to 35 s (4 steps) on 16 vCPUs (Intel Xeon), summing to 2.3 min.", "r²SCAN relaxation in a fixed cell, 5 runs (7 atoms, 1,323 k-points, spin-polarised): from 33 s (1 step) to 2.2 min (4 steps) on 4 vCPUs (Intel Xeon), summing to 6.3 min.", "Together these used 62 vCPU-minutes."]}}